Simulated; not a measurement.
{"formula": "Ag3GeBr2F6", "space_group": "C2/m", "property": "magnetic ground state among collinear orders", "method": {"name": "r²SCAN", "program": "dft", "known_error": "On oxides and halides that come out as metals without a U in our tests, it told rightly whether a magnet has a net moment or is an antiferromagnet in 25 of 44, and gave moments to 32 of 38 that have no magnetic order. Its competing phases and elements may have used any of our builds. Put on one zero, their energies agreed within 0.13 meV per atom in nine of ten, but about one magnetic run in fifty ended in another state."}, "notes": ["The moments are spins alone, and a site's is that within a sphere whose radius is about 0.4 of its atom's shortest bond.", "A label such as Ag1 counts that element's sites, in the structure's order.", "Without a U, r²SCAN can turn an insulating oxide or halide with moments into a metal.", "r²SCAN can give a metal moments that are too large, or that the real one lacks, and can choose the wrong order."], "caution": "Some of these results are doubtful; see the notes after them.", "values": {"magnetic_order": "ferromagnetic", "kind_of_order_is_decided_in_this_method": false, "net_moment_μB_per_formula_unit": 0.74, "magnetisation_T": 0.043, "site_moments_μB": {"Ag1": 0.24, "Ag2": 0.07, "Br": 0.1}, "spin_polarisation_at_fermi_level_percent": -49, "list_of_orders": [{"order": "parallel spins", "energy_meV_per_magnetic_atom": 0}, {"order": "spins opposed in all of the Ag1–Ag1 pairs at 4.90 Å, none at 6.33 Å and all at 7.22 Å", "energy_meV_per_magnetic_atom": 2.8}, {"order": "spins opposed in none of the Ag1–Ag1 pairs at 4.90 Å, all at 6.33 Å and half at 7.22 Å", "energy_meV_per_magnetic_atom": 6.3}, {"order": "spins opposed in all of the Ag1–Ag1 pairs at 4.90 Å, none at 6.33 Å and none at 7.22 Å", "energy_meV_per_magnetic_atom": 6.8}]}, "structure": {"cell": {"a": 12.985, "b": 6.335, "c": 4.896, "beta": 88.8}, "sites": [["Ag", "2a", 0, 0, 0], ["Ag", "4f", 0.25, 0.25, 0.5], ["Ge", "2d", 0, 0.5, 0.5], ["Br", "4i", 0.1927, 0, 0.1152], ["F", "4i", 0.3854, 0, 0.7113], ["F", "8j", 0.0582, 0.295, 0.7058]], "relaxed_in": "r²SCAN", "starting_structure": "a calculated one from the Alexandria database"}, "ground_state": {"method": "r²SCAN", "program": "dft", "energy_above_hull_meV_per_atom": 5}, "notes_on_the_results": {"notes": ["By their coarse meshes of k-points, the list's energies can be several meV off.", "The polarisation is averaged over about 0.1 eV, and is negative since it favours the minority spin.", "The magnetic order is undecided, since the lowest states are too close to rank with confidence. One of them has opposed spins and no net moment, and the values are for another.", "This is the lowest state found from ten collinear starts. The list's distances and energies, per magnetic atom, are from rougher runs with fewer k-points, on the structure relaxed from parallel spins. With the full k-points, and relaxed only where that promised a gain, the best other state lies 3.7 meV per magnetic atom higher. The list leaves out further states, from +9.1 up. The atoms that count as magnetic here are 1/3 of the Ag.", "The ground state's Fermi level lies about 0.4 eV below a gap of about 2.3 eV, with 1 hole between them for every 12 atoms. It isn't a half-metal: the majority spin has a gap of 2.53 eV, but the Fermi level lies 0.20 eV below it."]}}